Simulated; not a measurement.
{"formula": "LaIrF6", "space_group": "Fm-3m", "property": "relaxed structure and formation energy", "method": {"name": "r²SCAN", "program": "our DFT code", "known_error": "On oxides and halides in our tests, it missed measured formation enthalpies by 0.07 eV per atom and volumes by 1% on average. Its competing phases and elements may have used one too. Put on one zero, their energies agreed within 0.13 meV per atom in nine of ten, but about one magnetic run in fifty ended in another state."}, "notes": ["A learned potential took the relaxation's first steps, and DFT finished it. No distortion of lower symmetry was looked for, except any that an order of spins or orbitals brings, so the crystal may be unstable against one.", "The values with spin–orbit coupling rest on a further run, with no atom moved. All the others leave it out. In our tests on six compounds, our DFT code and VASP differed by 0.01 eV per atom on average in the coupling's effect on the formation energy.", "The hull is built from a list of measured and predicted phases of these elements, in the same method. Most of those were relaxed by a learned potential and then loosely by DFT, which in a few left the potential's cell as it was.", "In our tests the cohesive energies of 22 transition metals missed by 0.4 eV per atom on average, and a compound carries its elements' errors in proportion.", "The formation energy is relative to double hcp La, fcc Ir and F₂ molecules.", "Our list of phases has no other structure of this formula, so none was compared.", "In our tests on compounds of Rh, Ir, Pd, Pt or Au with oxygen or a halogen, the gap in r²SCAN was typically 30 to 50% narrower than HSE06's, which may itself be too wide.", "With spin–orbit coupling a gap in r²SCAN is usually too narrow, so it needn't be nearer the real one than the gap without."], "structure": {"cell": {"a": 8.646}, "sites": [["La", "4a", 0, 0, 0], ["Ir", "4b", 0.5, 0.5, 0.5], ["F", "24e", 0.2685, 0, 0]], "relaxed_in": "r²SCAN", "before_relaxation": {"source": "a calculated one from the Alexandria database", "space_group": "Fm-3m", "cell": {"a": 8.686}, "sites": [["La", "4a", 0, 0, 0], ["Ir", "4b", 0.5, 0.5, 0.5], ["F", "24e", 0.2672, 0, 0]]}}, "values": {"formation_energy_eV_per_atom": -2.918, "energy_above_hull_meV_per_atom": 105, "cohesive_energy_eV_per_atom": 4.96, "band_gap_eV": 2.82, "gap_is_direct": false, "least_direct_gap_eV": 2.84, "density_g_per_cm3": 4.57, "volume_Å3_per_atom": 20.2, "magnetic_order": "none", "formation_energy_with_spin_orbit_eV_per_atom": -2.934, "band_gap_with_spin_orbit_eV": 2.53, "least_direct_gap_with_spin_orbit_eV": 2.56, "dimensions_of_bonding": 3, "is_polar": false, "nearest_neighbours_Å": {"Ir–F": 2.0, "La–F": 2.32}, "neighbours": {"La": "6 F at 2.32 Å [LaF₆ octahedron]", "Ir": "6 F at 2.00 Å [IrF₆ octahedron]", "F": "1 Ir at 2.00 Å and 1 La at 2.32 Å"}, "lowest_mixture_of_other_formulas": [{"formula": "LaIrF7", "space_group": "P2_1/c", "share_of_atoms": 0.844, "formation_energy_eV_per_atom": -2.915, "structure_is_by_analogy": true}, {"formula": "LaF3", "space_group": "P-3c1", "share_of_atoms": 0.125, "formation_energy_eV_per_atom": -4.508, "structure_is_from": "the Materials Project"}, {"formula": "Ir", "share_of_atoms": 0.031}], "energy_above_that_mixture_meV_per_atom": 105}, "notes_on_the_results": {"notes": ["Through its 6 F, La shares corners with 6 Ir. Through its 6 F, Ir shares corners with 6 La.", "No moments survive from a start with parallel spins.", "The band gap is indirect, from X to Γ. The least direct gap lies at X."]}, "run_times": {"relaxation_and_ground_state": ["The learned potential PET-MAD, first guess at the structure, which DFT may not use (8 atoms): 11 s on 4 vCPUs (Intel Xeon).", "Our DFT code, r²SCAN single point, 3 runs (8 atoms): from 6 s (4×4×4 k-mesh) to 7 s (6×6×6 k-mesh) on 4 vCPUs (AMD EPYC), summing to 20 s.", "Our DFT code, r²SCAN relaxation (8 atoms, 4×4×4 k-mesh, 5 steps): 8 s on 4 vCPUs (AMD EPYC).", "Our DFT code, r²SCAN single point with band energies, 3 runs (8 atoms, 4×4×4 k-mesh): from 7 s (bands at 22 k-points) to 9 s (bands at 32 k-points) on 4 vCPUs (AMD EPYC), summing to 23 s.", "Our DFT code, r²SCAN+SOC single point with band energies (8 atoms, 4×4×4 k-mesh, bands at 9 k-points): 11 s on 4 vCPUs (AMD EPYC).", "Our DFT code, r²SCAN+SOC single point with band energies (8 atoms, 4×4×4 k-mesh, with a search for the band edges over many further k-points): 6 s on 16 vCPUs (AMD EPYC).", "Together these used 6.5 vCPU-minutes."]}}